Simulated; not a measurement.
{"formula": "Zr2Cu2Ag", "space_group": "P4/mbm", "property": "electric field gradients and quadrupole couplings", "method": {"name": "r²SCAN", "program": "dft", "known_error": "In our tests on 74 crystals, 83 quadrupole couplings of various elements lay typically 10% from the measured ones, and within 25% four times in five, though small ones can be far off."}, "notes": ["The gradients are for atoms at rest. Vzz is the tensor's principal value of largest size. A coupling is the size of eQVzz/h, for the isotope's tabulated quadrupole moment Q (Stone, IAEA, INDC(NDS)-0833, 2021)."], "caution": "Some of these results are doubtful; see the notes after them.", "structure": {"cell": {"a": 7.051, "c": 3.487}, "sites": [["Zr", "4g", 0.1697, 0.6697, 0], ["Cu", "4h", 0.3744, 0.8744, 0.5], ["Ag", "2b", 0, 0, 0.5]], "relaxed_in": "r²SCAN", "starting_structure": "a calculated one from the Alexandria database"}, "values": {"sites": {"Zr": {"Vzz_1e21_V_per_m2": -5.94, "asymmetry": 0.51, "isotope": "91Zr", "quadrupole_coupling_size_MHz": 25.3, "highest_NQR_line_MHz": 7.25}, "Cu": {"Vzz_1e21_V_per_m2": -1.72, "asymmetry": 0.96, "Vzz_axis": "at right angles to c (towards a neighbouring Cu)", "isotope": "63Cu", "quadrupole_coupling_size_MHz": 9.15, "highest_NQR_line_MHz": 5.24}, "Ag": {"Vzz_1e21_V_per_m2": 11.0, "asymmetry": 0.0}}}, "ground_state": {"method": "r²SCAN", "program": "dft", "energy_above_hull_meV_per_atom": 44, "magnetic_order": "none"}, "notes_on_the_results": {"notes": ["By Löwdin's projections, Cu's d orbitals hold 9.62 electrons, and dxy + dx²−y² − (dxz + dyz)/2 − dz² is +0.02, with z along the axis of Vzz. These counts move charge from anions to cations, so they compare only between sites with like neighbours, and to about 0.03 electron. A positive imbalance makes Vzz more positive, but uneven p orbitals, which aren't counted, often outweigh it.", "At Zr and Ag, a coarser mesh of k-points may change the gradient by up to a quarter, or by 0.04 × 10²¹ V/m² where it is small.", "Where the asymmetry is near 1, Vzz's sign and axis say little."]}, "run_times": {"this_property": ["r²SCAN single point with electric field gradients (10 atoms, 2,268 k-points): 19 s on 16 vCPUs (AMD EPYC).", "r²SCAN single point with electric field gradients (10 atoms, 1,078 k-points): 36 s on 4 vCPUs (AMD EPYC).", "r²SCAN single point (10 atoms, 504 k-points): 30 s on 4 vCPUs (AMD EPYC).", "Together these used 9.5 vCPU-minutes."]}}